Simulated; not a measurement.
{"formula": "Ba3NbAs3O", "space_group": "Pnma", "property": "phonon spectrum", "method": {"name": "harmonic phonons by finite displacements in r²SCAN+rVV10", "program": "The DFT code for the forces and phonopy 4.13 for the interpolation, with our own scripts for the force constants and sums", "known_error": "In our tests of r²SCAN on insulators without moments, the highest optical frequency at Γ, without any longitudinal shift, was typically 1.3% from the measured one (91 crystals) and the entropy at 298 K 1.2% (62), with nine in ten within about 6 and 4%, but one soft polar mode was 30% too low."}, "notes": ["The force constants are from frozen waves at 8 distinct wavevectors, on a superlattice that is at least 13 Å across.", "The LO–TO splitting is from Born charges and ε∞ found by perturbation theory with r²SCAN.", "The optical frequencies at Γ are without the shift of the longitudinal modes.", "The sums over the modes are given whether or not the crystal survives to each temperature, and leave out anharmonicity and thermal expansion.", "An instability between the calculated wavevectors could be missed, as could a weak one to a uniform strain.", "The Debye temperature is that of a Debye spectrum with the same mean frequency, and can lie far from the usual one, which rests on the sound waves.", "The dispersion's lines are in the reciprocal axes of the conventional cell, and run from Γ up to the wave that doubles the primitive cell. A point with * is interpolated, which is least sure for the lowest branches, and can make a real mode imaginary. At ζ = 0 the longitudinal modes have their shift for that direction. Only the lowest and the highest modes are listed, and … stands for the rest.", "Wavevectors q are in the reciprocal axes of the conventional cell.", "The remaining notes are on the crystal's structure and ground state.", "The gap in r²SCAN+rVV10 is typically 20 to 30% too narrow, by our tests."], "structure": {"cell": {"a": 6.746, "b": 11.124, "c": 13.497}, "sites": [["Ba", "4c", 0.2232, 0.25, 0.1265], ["Ba", "8d", 0.2438, 0.5461, 0.3683], ["Nb", "4c", 0.1607, 0.25, 0.5454], ["As", "4c", 0.2241, 0.25, 0.3659], ["As", "8d", 0.2361, 0.5553, 0.117], ["O", "4c", 0.3838, 0.25, 0.9463]], "relaxed_in": "r²SCAN+rVV10", "starting_structure": "a calculated one from the Materials Project"}, "values": {"has_imaginary_modes": false, "highest_frequency_cm-1": 673, "optical_frequencies_at_gamma_cm-1": [17, 23, 36, 45, 45, 46, 48, 49, 50, 50, 52, 57, 60, 61, 65, 65, 68, 69, 73, 76, 77, 78, 80, 82, 85, 87, 88, 92, 95, 96, 97, 98, 100, 101, 102, 103, 104, 104, 105, 106, 111, 111, 112, 115, 115, 117, 118, 118, 119, 121, 121, 122, 124, 124, 124, 124, 125, 127, 134, 134, 137, 139, 139, 141, 141, 157, 157, 160, 160, 259, 261, 261, 261, 265, 269, 271, 278, 279, 279, 281, 283, 315, 321, 324, 336, 338, 343, 343, 354, 651, 652, 653, 658], "highest_longitudinal_frequency_at_gamma_cm-1": 673, "frequencies_at_zone_boundary_cm-1": {"q = (0, 0, 1/2)": [14, 14, 20, 20, 41, 41, 43, 43, 48, 48, 50, 50, 53, 53, 56, 56, 62, 62, 63, 63, 68, 68, 68, 68, 81, 81, 85, 85, 87, 87, 93, 93, 95, 95, 99, 99, 103, 103, 104, 104, 110, 110, 111, 111, 114, 114, 116, 116, 117, 117, 119, 119, 121, 121, 123, 123, 125, 125, 127, 127, 129, 129, 139, 139, 140, 140, 140, 140, 157, 157, 160, 160, 260, 260, 261, 261, 267, 267, 276, 276, 278, 278, 282, 282, 319, 319, 337, 337, 338, 338, 350, 350, 652, 652, 656, 656], "q = (0, 1/2, 0)": [25, 25, 25, 25, 38, 38, 43, 43, 54, 54, 54, 54, 58, 58, 59, 59, 68, 68, 69, 69, 69, 69, 75, 75, 77, 77, 80, 80, 82, 82, 92, 92, 94, 94, 99, 99, 100, 100, 102, 102, 105, 105, 106, 106, 114, 114, 116, 116, 118, 118, 119, 119, 122, 122, 122, 122, 125, 125, 125, 125, 133, 133, 134, 134, 143, 143, 146, 146, 158, 158, 159, 159, 260, 260, 261, 261, 268, 268, 272, 272, 282, 282, 284, 284, 317, 317, 329, 329, 343, 343, 359, 359, 652, 652, 655, 655], "q = (0, 1/2, 1/2)": [26, 26, 33, 33, 38, 38, 48, 48, 53, 53, 54, 54, 57, 57, 61, 61, 65, 65, 67, 67, 67, 67, 74, 74, 77, 77, 78, 78, 84, 84, 85, 85, 93, 93, 99, 99, 102, 102, 103, 103, 108, 108, 108, 108, 114, 114, 116, 116, 118, 118, 119, 119, 121, 121, 122, 122, 126, 126, 126, 126, 132, 132, 132, 132, 142, 142, 147, 147, 158, 158, 158, 158, 260, 260, 261, 261, 269, 269, 271, 271, 281, 281, 284, 284, 322, 322, 326, 326, 343, 343, 357, 357, 653, 653, 654, 654], "q = (1/2, 0, 0)": [28, 28, 41, 41, 53, 53, 58, 58, 64, 64, 65, 65, 70, 70, 71, 71, 77, 77, 80, 80, 82, 82, 83, 83, 85, 85, 87, 87, 88, 88, 89, 89, 94, 94, 95, 95, 99, 99, 99, 99, 103, 103, 105, 105, 106, 106, 109, 109, 115, 115, 117, 117, 120, 120, 123, 123, 125, 125, 128, 128, 129, 129, 134, 134, 139, 139, 142, 142, 159, 159, 163, 163, 261, 261, 262, 262, 269, 269, 279, 279, 281, 281, 288, 288, 315, 315, 323, 323, 335, 335, 341, 341, 656, 656, 667, 667], "q = (1/2, 0, 1/2)": [28, 28, 51, 51, 54, 54, 58, 58, 62, 62, 62, 62, 67, 67, 71, 71, 77, 77, 78, 78, 81, 81, 81, 81, 81, 81, 88, 88, 88, 88, 91, 91, 95, 95, 96, 96, 98, 98, 100, 100, 103, 103, 104, 104, 110, 110, 110, 110, 116, 116, 117, 117, 121, 121, 123, 123, 125, 125, 128, 128, 129, 129, 133, 133, 139, 139, 142, 142, 159, 159, 160, 160, 261, 261, 262, 262, 270, 270, 281, 281, 281, 281, 288, 288, 315, 315, 323, 323, 335, 335, 341, 341, 656, 656, 666, 666], "q = (1/2, 1/2, 0)": [47, 47, 47, 47, 59, 59, 59, 59, 64, 64, 64, 64, 70, 70, 70, 70, 78, 78, 78, 78, 79, 79, 79, 79, 83, 83, 83, 83, 88, 88, 88, 88, 95, 95, 95, 95, 100, 100, 100, 100, 102, 102, 102, 102, 111, 111, 111, 111, 116, 116, 116, 116, 121, 121, 121, 121, 129, 129, 129, 129, 130, 130, 130, 130, 140, 140, 140, 140, 160, 160, 160, 160, 261, 261, 261, 261, 273, 273, 273, 273, 288, 288, 288, 288, 319, 319, 319, 319, 340, 340, 340, 340, 660, 660, 660, 660], "q = (1/2, 1/2, 1/2)": [52, 52, 52, 52, 58, 58, 58, 58, 63, 63, 63, 63, 69, 69, 69, 69, 75, 75, 75, 75, 80, 80, 80, 80, 82, 82, 82, 82, 89, 89, 89, 89, 94, 94, 94, 94, 102, 102, 102, 102, 106, 106, 106, 106, 111, 111, 111, 111, 115, 115, 115, 115, 121, 121, 121, 121, 128, 128, 128, 128, 130, 130, 130, 130, 141, 141, 141, 141, 159, 159, 159, 159, 261, 261, 261, 261, 273, 273, 273, 273, 288, 288, 288, 288, 319, 319, 319, 319, 340, 340, 340, 340, 660, 660, 660, 660]}, "dispersion_cm-1": {"(ζ, 0, 0)": {"ζ = 0": [0, 0, 0, 17, 23, 36, 45, 45, 46, 48, 49, 50, 51, 52, 57, 60, 61, "…", 354, 651, 652, 658, 673], "ζ = 1/4*": [18, 22, 24, 41, 47, 51, 53, 53, 55, 57, 58, 59, 60, 61, 63, "…", 349, 654, 654, 662, 671], "ζ = 1/2": [28, 28, 41, 41, 53, 53, 58, 58, 64, 64, 65, 65, 70, 70, 71, 71, 77, 77, 80, 80, 82, 82, 83, 83, 85, 85, 87, 87, 88, 88, "…", 323, 323, 335, 335, 341, 341, 656, 656, 667, 667]}, "(0, ζ, 0)": {"ζ = 0": [0, 0, 0, 17, 23, 36, 45, 46, 47, 48, 49, 50, 50, 52, 57, 60, 61, 65, "…", 362, 651, 652, 653, 658], "ζ = 1/4*": [11, 12, 27, 31, 32, 37, 40, 41, 45, 51, 52, 53, 54, 55, 59, "…", 362, 651, 653, 653, 657], "ζ = 1/2": [25, 25, 25, 25, 38, 38, 43, 43, 54, 54, 54, 54, 58, 58, 59, 59, 68, 68, 69, 69, 69, 69, 75, 75, 77, 77, 80, 80, 82, 82, "…", 329, 329, 343, 343, 359, 359, 652, 652, 655, 655]}, "(0, 0, ζ)": {"ζ = 0": [0, 0, 0, 17, 23, 36, 45, 45, 46, 48, 49, 50, 50, 52, 57, 60, 61, 65, "…", 354, 651, 652, 653, 658], "ζ = 1/4*": [8, 11, 16, 21, 28, 37, 44, 44, 47, 48, 49, 50, 52, 53, 58, "…", 353, 651, 652, 654, 658], "ζ = 1/2": [14, 14, 20, 20, 41, 41, 43, 43, 48, 48, 50, 50, 53, 53, 56, 56, 62, 62, 63, 63, 68, 68, 68, 68, 81, 81, 85, 85, 87, 87, "…", 337, 337, 338, 338, 350, 350, 652, 652, 656, 656]}}, "density_of_states": {"bin_width_cm-1": 40, "percent_of_modes": [3, 22, 29, 20, 1, 0, 9, 6, 7, 0, 0, 0, 0, 0, 0, 0, 4]}, "mean_frequency_cm-1": 161, "mean_frequency_by_element_cm-1": {"Ba": 87, "Nb": 225, "As": 137, "O": 395}, "debye_temperature_of_the_mean_frequency_K": 310, "widest_gap_cm-1": 289, "branch_groups": [{"branches": 68, "range_cm-1": [0, 149], "kinetic_energy_percent": {"Ba": 51, "As": 41}}, {"branches": 4, "range_cm-1": [157, 173], "kinetic_energy_percent": {"Nb": 36, "As": 34, "Ba": 23}}, {"branches": 12, "range_cm-1": [259, 289], "kinetic_energy_percent": {"As": 47, "Nb": 27, "O": 25}}, {"branches": 8, "range_cm-1": [314, 362], "kinetic_energy_percent": {"O": 58, "Nb": 31, "As": 10}}, {"branches": 4, "range_cm-1": [651, 673], "kinetic_energy_percent": {"O": 86, "Nb": 14}}], "zero_point_energy_meV_per_atom": 30.0, "vibrational_free_energy_meV_per_atom": {"50 K": 29, "100 K": 23, "200 K": -1, "298 K": -36, "600 K": -186, "1000 K": -443}, "vibrational_entropy_J_per_K_mol_atoms": {"50 K": 6.3, "100 K": 16.0, "200 K": 29.6, "298 K": 38.6, "600 K": 55.3, "1000 K": 67.9}, "isochoric_heat_capacity_J_per_K_mol_atoms": {"50 K": 10.5, "100 K": 17.2, "200 K": 21.7, "298 K": 23.2, "600 K": 24.4, "1000 K": 24.8}, "isochoric_specific_heat_at_298_K_J_per_g_K": 0.249, "mean_on_site_force_constant_N_per_m": {"Ba": 71, "Nb": 381, "As": 106, "O": 176}, "rms_displacement_along_one_axis_at_298_K_Å": {"Ba": 0.111, "Nb": 0.091, "As": 0.115, "O": 0.106}, "rms_displacement_along_one_axis_at_0_K_Å": {"Ba": 0.041, "Nb": 0.036, "As": 0.047, "O": 0.06}, "rms_displacement_by_axis_at_298_K_Å": {"Ba": {"a": 0.108, "b": 0.113, "c": 0.113}, "Nb": {"a": 0.085, "b": 0.096, "c": 0.091}, "As": {"a": 0.115, "b": 0.115, "c": 0.114}, "O": {"a": 0.094, "b": 0.11, "c": 0.112}}}, "ground_state": {"method": "r²SCAN+rVV10", "program": "dft", "energy_above_hull_meV_per_atom": 0, "magnetic_order": "none"}, "notes_on_the_results": {"notes": ["The zone's boundary is listed only where a wave doubles the cell. The softest mode there has 53% of its kinetic energy on Ba, 33% on As and 12% on Nb, and moves the atoms mostly along b."]}, "run_times": {"this_property": ["r²SCAN+rVV10 single point, 121 runs: from 21 s (32 atoms, 32 k-points) to 1.7 min (64 atoms, 16 k-points) on 16 vCPUs (AMD EPYC), summing to 2.3 h.", "r²SCAN DFPT permittivity and Born charges with their ground state (32 atoms, 24 k-points, further k-points of its own for the field's response): 79 s on 16 vCPUs (AMD EPYC).", "phonopy, phonon spectrum and thermal properties from given force constants (32 atoms): 10 s on 4 vCPUs (Intel Xeon).", "phonopy, phonon density of states from given force constants (32 atoms): 2 s on 4 vCPUs (Intel Xeon).", "phonopy, phonon dispersion from given force constants (32 atoms): 2 s on 4 vCPUs (Intel Xeon).", "Together these used 37 vCPU-hours."]}}